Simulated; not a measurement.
{"formula": "Hf5ZnBi3", "space_group": "P6_3/mcm", "property": "plasma frequency and Fermi velocity", "method": {"name": "r²SCAN", "program": "The DFT code and BoltzTraP2 26.3.1", "known_error": "In our tests on 28 metals, its plasma frequencies missed the measured ones by 13% in the median and were mostly too high, most of all in the magnets Fe and FeSn, at 1.7 and 2.6 times the measured."}, "notes": ["BoltzTraP2 interpolated the bands from 768 irreducible k-points. The sums over the Fermi surface are at 300 K, without spin–orbit coupling. The plasma frequency is Drude's, unscreened. All electrons are taken to have one mean free path λ, which isn't calculated. Correlations that make electrons heavier are left out."], "structure": {"cell": {"a": 8.75, "c": 5.833}, "sites": [["Hf", "4d", "1/3", "2/3", 0], ["Hf", "6g", 0.2636, 0, 0.25], ["Zn", "2b", 0, 0, 0], ["Bi", "6g", 0.6132, 0, 0.25]], "relaxed_in": "r²SCAN", "starting_structure": "a calculated one from the Open Quantum Materials Database"}, "values": {"plasma_frequency_eV": 2.55, "rms_fermi_velocity_1e5_m_per_s": 3.88, "resistivity_times_mean_free_path_1e-16_ohm_m2": 31.6, "lowest_plasma_frequency_eV": 2.38, "highest_plasma_frequency_eV": 2.86, "resistivity_times_mean_free_path_along_best_axis_1e-16_ohm_m2": 26.4, "resistivity_times_mean_free_path_along_worst_axis_1e-16_ohm_m2": 35.1}, "ground_state": {"method": "r²SCAN", "program": "dft", "energy_above_hull_meV_per_atom": 13, "magnetic_order": "none"}, "notes_on_the_results": {"notes": ["The plasma frequency is 2.38 eV in the ab plane and 2.86 along c, with a root mean square of 2.55. On their own k-mesh, these sums have 0.36 states per eV and atom at the Fermi level.", "The resistivity times λ is 35.1 × 10⁻¹⁶ Ω m² in the ab plane and 26.4 along c, with a harmonic mean of 31.6."]}, "run_times": {"this_property": ["r²SCAN single point with band energies, 9 runs (18 atoms, 175 k-points): from 22 s (bands at 30 k-points) to 3.0 min (bands at 768 k-points) on 16 vCPUs, summing to 14 min.", "BoltzTraP2, band interpolation and Boltzmann transport, 5 runs (18 atoms, 10 bands): from 2 s (30 irreducible k-points) to 8 s (768 irreducible k-points) on 4 vCPUs (Intel Xeon), summing to 20 s.", "Together these used 3.8 vCPU-hours."]}}